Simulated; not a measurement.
{"formula": "Rb2Ti2Se5", "space_group": "C2/c", "property": "orbital make-up of the electronic states", "method": {"name": "r²SCAN+rVV10, with Löwdin's projections of the states", "program": "our DFT code", "known_error": "In our tests on 61 crystals, our DFT code and VASP agreed within 0.05 eV on a centre and 1 point on a share nine times in ten, but another choice of orbitals often changes a share by 10 to 60% of itself, and typically moves a centre by 0.1 eV, or by 0.3 for an early metal's d and 0.7 for a metal's p."}, "notes": ["Our DFT code projects the states on free atoms' orbitals, made orthogonal by Löwdin's method, and our own script averages over energy, so counts and shares are approximate.", "A shell's centre is the mean energy of the middle 80% of its filled states, over all its element's atoms, and its marks are the means around their 10% and 90% points. Its count includes its share of the bonds, so a formally empty shell has one too.", "Energies are from the valence-band top, and states are counted down to −17 eV. A shell may have gaps between its marks, so its centre is a mean and needn't be a level. Weight in a distant band can pull a mark far out, and the centre too.", "The shares of the highest filled and the lowest empty state are means over any states that are degenerate with them. Those within 0.3 eV can differ, since a flatter band nearby can outweigh that state.", "The rest of the states lies in shells that aren't named, such as most elements' outer s, or in no orbital, as between the atoms. Most metals' empty p shells aren't projected on, so their neighbours' counts and shares take in part of that weight.", "These states are calculated without spin–orbit coupling, which would split Rb 4p and Se 4p.", "The remaining notes are on the crystal's structure and ground state.", "The gap in r²SCAN+rVV10 is typically 20 to 30% too narrow, by our tests."], "values": {"filled_shells": {"Rb 4p": {"electrons_per_atom": 6.0, "centre_eV": -10.27, "lower_mark_eV": -10.4, "upper_mark_eV": -10.2}, "Ti 3d": {"electrons_per_atom": 2.6, "centre_eV": -2.06, "lower_mark_eV": null, "upper_mark_eV": -0.8}, "Se 4p": {"electrons_per_atom": 4.7, "centre_eV": -1.87, "lower_mark_eV": -3.3, "upper_mark_eV": -0.5}}, "shares_within_0.3_eV_of_the_valence_band_top_percent": {"Se 4p": 87, "Ti 3d": 9, "the rest": 4}, "shares_within_0.3_eV_of_the_conduction_band_bottom_percent": {"Ti 3d": 85, "Se 4p": 10, "the rest": 5}, "shares_of_the_highest_filled_state_percent": {"Se 4p": 87, "Ti 3d": 10, "the rest": 3}, "shares_of_the_lowest_empty_state_percent": {"Ti 3d": 90, "Se 4p": 6, "the rest": 4}}, "structure": {"cell": {"a": 10.992, "b": 7.877, "c": 12.483, "beta": 109.01}, "sites": [["Rb", "8f", 0.2207, 0.1629, 0.3153], ["Ti", "8f", 0.0982, 0.3485, 0.9412], ["Se", "4e", 0, 0.7859, 0.25], ["Se", "8f", 0.0079, 0.3685, 0.1024], ["Se", "8f", 0.188, 0.0592, 0.0356]], "relaxed_in": "r²SCAN+rVV10", "starting_structure": "a calculated one from the Open Quantum Materials Database"}, "ground_state": {"method": "r²SCAN+rVV10", "program": "our DFT code", "energy_above_hull_meV_per_atom": 31, "magnetic_order": "none"}, "notes_on_the_results": {"notes": ["Part of Ti 3d lies far down, among the s bands, which pull its lower mark down to −5.6 eV, so that isn't given as a value.", "The highest energy at which Rb 4p holds most of the states is −10.13 eV, and the next band begins 6.25 eV above that."]}, "run_times": {"this_property": ["Our DFT code, r²SCAN+rVV10 single point with density of states (18 atoms, 48 k-points, 405-point k-mesh for the density of states): 1.7 min on 16 vCPUs (Intel Xeon)."]}}